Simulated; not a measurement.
{"formula": "C3H14F2N2O13S2U2", "space_group": "P2_1", "property": "electric field gradients and quadrupole couplings", "method": {"name": "r²SCAN+rVV10", "program": "dft", "known_error": "In our tests on 74 crystals, 83 quadrupole couplings of various elements lay typically 10% from the measured ones, and within 25% four times in five, though small ones can be far off."}, "notes": ["The gradients are for atoms at rest. Vzz is the tensor's principal value of largest size. A coupling is the size of eQVzz/h, for the isotope's tabulated quadrupole moment Q (Stone, IAEA, INDC(NDS)-0833, 2021). A site's number counts its element's sites in the structure's order. The gradients are calculated with harder PAW data than usual, which can change the gradients at elements other than U by about a tenth.", "Spin–orbit coupling is left out, which can move the gradients at and beside U. In our tests it moved some heavy elements' by next to nothing, and Bi's in Bi₂Se₃ by over half.", "Our tests had no ²H, and no ¹⁴N in a molecule. Where water or a CH₃, NH₃ or NH₄ group turns, a measured coupling is an average, and can be far smaller.", "The remaining notes are on the crystal's structure and ground state.", "Where empty 5f levels set the gap, that in r²SCAN+rVV10 can be far narrower than a hybrid functional's, and we haven't tested it against measurement.", "With spin–orbit coupling a gap in r²SCAN+rVV10 is usually too narrow, so it needn't be nearer the real one than the gap without."], "caution": "Some of these results are doubtful; see the notes after them.", "structure": {"cell": {"a": 6.757, "b": 8.027, "c": 14.348, "beta": 96.06}, "sites": [["N", "2a", 0.1223, -0.0025, 0.2348], ["N", "2a", 0.2493, 0.9655, 0.7551], ["H", "2a", 0.0488, 0.4243, 0.6598], ["H", "2a", 0.0833, 0.2198, 0.8412], ["H", "2a", 0.0818, 0.6706, 0.2588], ["H", "2a", 0.1452, 0.8876, 0.7202], ["H", "2a", 0.1303, 0.115, 0.2635], ["H", "2a", 0.1163, 1.0058, 0.1632], ["H", "2a", 0.1875, 0.4784, 0.767], ["H", "2a", 0.2024, 0.1386, 0.6459], ["H", "2a", 0.2349, 0.9576, 0.825], ["H", "2a", 0.2493, 0.9345, 0.2592], ["H", "2a", 0.2601, 0.3737, 0.2112], ["H", "2a", 0.3701, 0.2025, 0.7421], ["H", "2a", 0.3926, 0.9222, 0.7466], ["H", "2a", 0.311, 0.4429, 0.312], ["U", "2a", 0.3855, 0.7104, 0.4883], ["U", "2a", 0.4025, 0.7758, 0.0195], ["C", "2a", 0.061, 0.2294, 0.7648], ["C", "2a", 0.0568, 0.411, 0.7356], ["C", "2a", 0.2282, 0.1412, 0.7221], ["O", "2a", 0.0211, 0.2528, 0.3537], ["O", "2a", 0.0715, 0.8395, 0.4949], ["O", "2a", 0.0886, 0.9208, 0.0265], ["O", "2a", 0.0662, 0.3201, 0.1229], ["O", "2a", 0.1466, 0.5093, 0.4224], ["O", "2a", 0.1668, 0.5823, 0.0618], ["O", "2a", 0.2516, 0.3273, 0.9863], ["O", "2a", 0.2614, 0.2465, 0.4919], ["O", "2a", 0.363, 0.7016, 0.9027], ["O", "2a", 0.3782, 0.7918, 0.3722], ["O", "2a", 0.3679, 0.3876, 0.2614], ["O", "2a", 0.3813, 0.6253, 0.6015], ["O", "2a", 0.4407, 0.8473, 0.1373], ["S", "2a", 0.0894, 0.334, 0.4423], ["S", "2a", 0.0997, 0.4099, 0.0376], ["F", "2a", 0.4273, 0.0308, 0.9443], ["F", "2a", 0.4548, 0.9685, 0.5541]], "relaxed_in": "r²SCAN+rVV10", "starting_structure": "a measured one from the Crystallography Open Database"}, "values": {"sites": {"N1": {"Vzz_1e21_V_per_m2": 1.56, "asymmetry": 0.41, "isotope": "14N", "quadrupole_coupling_size_MHz": 0.77, "highest_NQR_line_MHz": 0.656}, "N2": {"Vzz_1e21_V_per_m2": 2.35, "asymmetry": 0.85, "isotope": "14N", "quadrupole_coupling_size_MHz": 1.16, "highest_NQR_line_MHz": 1.12}, "H1": {"Vzz_1e21_V_per_m2": 2.53, "asymmetry": 0.09, "isotope": "2H", "quadrupole_coupling_size_MHz": 0.175, "highest_NQR_line_MHz": 0.135}, "H2": {"Vzz_1e21_V_per_m2": 2.53, "asymmetry": 0.06, "isotope": "2H", "quadrupole_coupling_size_MHz": 0.175, "highest_NQR_line_MHz": 0.134}, "H3": {"Vzz_1e21_V_per_m2": 2.59, "asymmetry": 0.05, "isotope": "2H", "quadrupole_coupling_size_MHz": 0.179, "highest_NQR_line_MHz": 0.136}, "H4": {"Vzz_1e21_V_per_m2": 2.62, "asymmetry": 0.05, "isotope": "2H", "quadrupole_coupling_size_MHz": 0.181, "highest_NQR_line_MHz": 0.138}, "H5": {"Vzz_1e21_V_per_m2": 2.8, "asymmetry": 0.01, "isotope": "2H", "quadrupole_coupling_size_MHz": 0.194, "highest_NQR_line_MHz": 0.146}, "H6": {"Vzz_1e21_V_per_m2": 2.88, "asymmetry": 0.04, "isotope": "2H", "quadrupole_coupling_size_MHz": 0.199, "highest_NQR_line_MHz": 0.151}, "H7": {"Vzz_1e21_V_per_m2": 2.53, "asymmetry": 0.09, "isotope": "2H", "quadrupole_coupling_size_MHz": 0.175, "highest_NQR_line_MHz": 0.135}, "H8": {"Vzz_1e21_V_per_m2": 2.53, "asymmetry": 0.08, "isotope": "2H", "quadrupole_coupling_size_MHz": 0.175, "highest_NQR_line_MHz": 0.135}, "H9": {"Vzz_1e21_V_per_m2": 3.2, "asymmetry": 0.05, "isotope": "2H", "quadrupole_coupling_size_MHz": 0.221, "highest_NQR_line_MHz": 0.168}, "H10": {"Vzz_1e21_V_per_m2": 2.93, "asymmetry": 0.03, "isotope": "2H", "quadrupole_coupling_size_MHz": 0.202, "highest_NQR_line_MHz": 0.153}, "H11": {"Vzz_1e21_V_per_m2": 3.51, "asymmetry": 0.13, "isotope": "2H", "quadrupole_coupling_size_MHz": 0.242, "highest_NQR_line_MHz": 0.19}, "H12": {"Vzz_1e21_V_per_m2": 2.54, "asymmetry": 0.09, "isotope": "2H", "quadrupole_coupling_size_MHz": 0.175, "highest_NQR_line_MHz": 0.135}, "H13": {"Vzz_1e21_V_per_m2": 2.06, "asymmetry": 0.05, "isotope": "2H", "quadrupole_coupling_size_MHz": 0.142, "highest_NQR_line_MHz": 0.108}, "H14": {"Vzz_1e21_V_per_m2": 4.06, "asymmetry": 0.11, "isotope": "2H", "quadrupole_coupling_size_MHz": 0.281, "highest_NQR_line_MHz": 0.218}, "U1": {"Vzz_1e21_V_per_m2": 101, "asymmetry": 0.09, "Vzz_axis": "towards a neighbouring O"}, "U2": {"Vzz_1e21_V_per_m2": 99.4, "asymmetry": 0.12, "Vzz_axis": "towards a neighbouring O"}, "C1": {"Vzz_1e21_V_per_m2": -0.97, "asymmetry": 0.63}, "C2": {"Vzz_1e21_V_per_m2": 4.37, "asymmetry": 0.26}, "C3": {"Vzz_1e21_V_per_m2": 4.09, "asymmetry": 0.32}, "O1": {"Vzz_1e21_V_per_m2": 12.9, "asymmetry": 0.13, "isotope": "17O", "quadrupole_coupling_size_MHz": 8.0, "highest_NQR_line_MHz": 2.39}, "O2": {"Vzz_1e21_V_per_m2": 13.5, "asymmetry": 0.06, "isotope": "17O", "quadrupole_coupling_size_MHz": 8.33, "highest_NQR_line_MHz": 2.5}, "O3": {"Vzz_1e21_V_per_m2": 13.5, "asymmetry": 0.14, "isotope": "17O", "quadrupole_coupling_size_MHz": 8.37, "highest_NQR_line_MHz": 2.5}, "O4": {"Vzz_1e21_V_per_m2": 12.6, "asymmetry": 0.07, "isotope": "17O", "quadrupole_coupling_size_MHz": 7.82, "highest_NQR_line_MHz": 2.34}, "O5": {"Vzz_1e21_V_per_m2": 13.5, "asymmetry": 0.03, "isotope": "17O", "quadrupole_coupling_size_MHz": 8.35, "highest_NQR_line_MHz": 2.5}, "O6": {"Vzz_1e21_V_per_m2": 13.5, "asymmetry": 0.06, "isotope": "17O", "quadrupole_coupling_size_MHz": 8.38, "highest_NQR_line_MHz": 2.51}, "O7": {"Vzz_1e21_V_per_m2": 13.7, "asymmetry": 0.11, "isotope": "17O", "quadrupole_coupling_size_MHz": 8.45, "highest_NQR_line_MHz": 2.53}, "O8": {"Vzz_1e21_V_per_m2": 13.6, "asymmetry": 0.08, "isotope": "17O", "quadrupole_coupling_size_MHz": 8.44, "highest_NQR_line_MHz": 2.53}, "O9": {"Vzz_1e21_V_per_m2": 0.35, "asymmetry": 0.27, "isotope": "17O", "quadrupole_coupling_size_MHz": 0.219, "highest_NQR_line_MHz": 0.065}, "O10": {"Vzz_1e21_V_per_m2": 0.84, "asymmetry": 0.18, "isotope": "17O", "quadrupole_coupling_size_MHz": 0.52, "highest_NQR_line_MHz": 0.155}, "O11": {"Vzz_1e21_V_per_m2": -14.5, "asymmetry": 0.78, "isotope": "17O", "quadrupole_coupling_size_MHz": 8.98, "highest_NQR_line_MHz": 2.46}, "O12": {"Vzz_1e21_V_per_m2": 0.37, "asymmetry": 0.61, "isotope": "17O", "quadrupole_coupling_size_MHz": 0.227, "highest_NQR_line_MHz": 0.064}, "O13": {"Vzz_1e21_V_per_m2": 0.63, "asymmetry": 0.62, "isotope": "17O", "quadrupole_coupling_size_MHz": 0.388, "highest_NQR_line_MHz": 0.109}, "S1": {"Vzz_1e21_V_per_m2": -1.82, "asymmetry": 0.74, "isotope": "33S", "quadrupole_coupling_size_MHz": 3.05, "highest_NQR_line_MHz": 1.66}, "S2": {"Vzz_1e21_V_per_m2": -2.1, "asymmetry": 0.42, "isotope": "33S", "quadrupole_coupling_size_MHz": 3.53, "highest_NQR_line_MHz": 1.81}, "F1": {"Vzz_1e21_V_per_m2": 5.31, "asymmetry": 0.46}, "F2": {"Vzz_1e21_V_per_m2": 5.74, "asymmetry": 0.31}}}, "ground_state": {"method": "r²SCAN+rVV10", "program": "dft", "energy_above_hull_meV_per_atom": 74, "magnetic_order": "none"}, "notes_on_the_results": {"notes": ["Where the asymmetry is near 1, Vzz's sign and axis say little.", "The remaining notes are on the crystal's structure and ground state.", "The ground state's band edges weren't searched for again with spin–orbit coupling, so its gap with that may be too wide."]}, "run_times": {"this_property": ["r²SCAN+rVV10 single point with electric field gradients (76 atoms, 48 k-points, 800 eV cutoff): 8.2 min on 16 vCPUs (AMD EPYC)."]}}